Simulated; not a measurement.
{"formula": "ThMgHg", "space_group": "P-62m", "property": "relaxed structure and formation energy", "method": {"name": "r²SCAN", "program": "our DFT code", "known_error": "On alloys and other crystals with few anions or none in our tests, it missed measured formation enthalpies by 0.05 eV per atom and volumes by 1.5% on average. Its competing phases and elements may have used any of our builds. Put on one zero, their energies agreed within 0.13 meV per atom in nine of ten, but about one magnetic run in fifty ended in another state."}, "notes": ["A learned potential took the relaxation's first steps, and DFT finished it. No distortion of lower symmetry was looked for, except any that an order of spins or orbitals brings, so the crystal may be unstable against one.", "The values with spin–orbit coupling rest on a further run, with no atom moved. All the others leave it out. In our tests on ThN and ThTe, the coupling raised the formation energy by 0.01 eV per atom in our DFT code, but by 0.06 and 0.03 in VASP.", "The hull is built from a list of measured and predicted phases of these elements, in the same method. Most of those were relaxed by a learned potential and then loosely by DFT, which in a few left the potential's cell as it was.", "In our tests the cohesive energies of Th to Cm missed by up to 1 eV per atom.", "The states at the Fermi level are averaged over about 0.1 eV.", "A label such as Hg1 counts that element's sites, in the structure's order.", "The formation energy is relative to fcc Th, hcp Mg and solid Hg.", "Our list of phases has no other structure of this formula, so none was compared.", "Thorium has no stable isotope, so this crystal is radioactive."], "values": {"formation_energy_eV_per_atom": -0.314, "energy_above_hull_meV_per_atom": 0, "cohesive_energy_eV_per_atom": 3.02, "band_gap_eV": 0.0, "states_at_fermi_level_per_eV_per_atom": 0.21, "unenhanced_sommerfeld_coefficient_mJ_per_K2_per_mol_of_atoms": 0.5, "density_g_per_cm3": 9.82, "volume_Å3_per_atom": 25.74, "magnetic_order": "none", "formation_energy_with_spin_orbit_eV_per_atom": -0.379, "band_gap_with_spin_orbit_eV": 0.0, "states_at_fermi_level_with_spin_orbit_per_eV_per_atom": 0.2, "dimensions_of_bonding": 3, "is_polar": false, "nearest_neighbours_Å": {"Mg–Hg": 2.93, "Th–Hg": 3.2}, "neighbours": {"Th": "5 Hg (1 at 3.20 and 4 at 3.25 Å), 6 Mg (2 at 3.45 and 4 at 3.64 Å) and 4 Th at 3.90 Å", "Mg": "4 Hg (2 at 2.93 and 2 at 2.96 Å), 2 Mg at 3.14 Å and 6 Th (2 at 3.45 and 4 at 3.64 Å)", "Hg1": "6 Mg at 2.96 Å and 3 Th at 3.20 Å", "Hg2": "3 Mg at 2.93 Å and 6 Th at 3.25 Å"}, "lowest_mixture_of_other_formulas": [{"formula": "ThMgHg2", "space_group": "Fm-3m", "share_of_atoms": 0.444, "formation_energy_eV_per_atom": -0.349, "structure_is_from": "the Materials Project"}, {"formula": "ThMg4Hg2", "space_group": "P4_2/mnm", "share_of_atoms": 0.389, "formation_energy_eV_per_atom": -0.221, "structure_is_from": "Alexandria"}, {"formula": "Th", "share_of_atoms": 0.167}], "energy_above_that_mixture_meV_per_atom": -73}, "structure": {"cell": {"a": 7.552, "c": 4.691}, "sites": [["Th", "3f", 0.4242, 0, 0], ["Mg", "3g", 0.7599, 0, 0.5], ["Hg", "1a", 0, 0, 0], ["Hg", "2d", "1/3", "2/3", 0.5]], "relaxed_in": "r²SCAN", "before_relaxation": {"source": "a calculated one from the Open Quantum Materials Database", "space_group": "P-62m", "cell": {"a": 7.554, "c": 4.73}, "sites": [["Th", "3f", 0.4271, 0, 0], ["Mg", "3g", 0.7596, 0, 0.5], ["Hg", "1a", 0, 0, 0], ["Hg", "2d", "1/3", "2/3", 0.5]]}}, "notes_on_the_results": {"notes": ["The relaxed crystal is itself among the listed phases, one from OQMD.", "No lower state came from starting with parallel spins.", "It has no gap, as the valence and conduction bands overlap, by at least 0.53 eV.", "With spin–orbit coupling it has no gap, as the valence and conduction bands overlap by at least 0.30 eV. Without it there is none, as they overlap by at least 0.53 eV. The two overlaps come from different k-points, so a change in them needn't all be the coupling's."]}, "run_times": {"relaxation_and_ground_state": ["The learned potential PET-MAD, first guess at the structure, which DFT may not use (9 atoms): 16 s on 4 vCPUs (AMD EPYC).", "Our DFT code, r²SCAN single point, 5 runs (9 atoms): from 16 s (200 k-points, light settings) to 60 s (200 k-points, spin-polarised, light settings) on 4 vCPUs (Intel Xeon), summing to 3.0 min.", "Our DFT code, r²SCAN relaxation (9 atoms, 200 k-points, 5 steps): 31 s on 4 vCPUs (Intel Xeon).", "Our DFT code, r²SCAN single point with band energies, 2 runs (9 atoms, 243 k-points): 14 s (bands at 108 k-points) and 24 s (bands at 298 k-points) on 16 vCPUs (Intel Xeon).", "Our DFT code, r²SCAN single point with band energies, 2 runs (9 atoms, 243 k-points): 31 s (bands at 6 k-points) and 38 s (bands at 19 k-points) on 4 vCPUs (Intel Xeon).", "Our DFT code, r²SCAN single point with density of states (9 atoms, 96 k-points, 768-point k-mesh for the density of states): 33 s on 4 vCPUs (Intel Xeon).", "Our DFT code, r²SCAN+SOC single point with density of states (9 atoms, 96 k-points, 768-point k-mesh for the density of states): 45 s on 16 vCPUs (Intel Xeon).", "Our DFT code, r²SCAN+SOC single point with band energies (9 atoms, 96 k-points, bands at 11 k-points): 19 s on 16 vCPUs (Intel Xeon).", "Together these used 49 vCPU-minutes."]}}